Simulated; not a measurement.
{"material": "amorphous Sr₀.₇Tb₀.₃O₁.₁₅ on 4H-SiC", "family": "amorphous insulators on GaN and silicon carbide", "design": {"channel": "4H-SiC", "host": "Sr", "guest": "Tb", "share": 0.3, "nitrogen": 0}, "what": "one periodic stack of amorphous Sr₀.₇Tb₀.₃O₁.₁₅ and 4H-SiC(0001), with two interfaces", "formula": "Sr28Tb12C120H24O58Si120", "method": "Quenched from the melt with the learned potential PET-MAD, and partly relaxed in r²SCAN (our DFT code) with the channel's inner planes held. The barriers use this stack's line-up, HSE06 edges for the channel, and dielectric-dependent PBE0 edges for the vibrating glass. The channel is two mirrored halves, whose backs are capped with hydrogen and face each other across a gap.", "check_against_measurements": {"summary": "Barriers for holes were compared with 18 photoemission values from three groups, mostly of simple oxides on GaN. A change of insulator within one group's values was 0.63 eV off, against 1.03 eV for predicting no change, but among the metal oxides alone it was hardly better than predicting no change. Barriers for electrons failed the same check (1.6 eV off, no better than no change), and oxynitrides, the interface's own dipole and the other properties are unchecked.", "properties": {"barrier for holes": {"bar": "missed, with an error in a change of 0.63 eV, where 0.5 was allowed and predicting no change gives 1.03", "least_change_taken_as_resolved": "0.65 eV"}}, "failed": {"barrier for electrons": "an error in a change of 1.63 eV, against a bar of 0.50 and 1.60 for predicting no change"}}, "known_limit": "Against 12 measured cases on GaN and SiC, ten of this method's conduction edges were within about 0.8 eV, as often high as low. MgO's was about 3 eV too low, and that of an oxide of Al and Ti 1.5 eV too high. So a change in the barrier for electrons between insulators was no better than predicting none. Where our DFT code holds a lanthanide's 4f shell in the core, it uses pslibrary's PAW files with an added f projector. That projector was set by agreement with VASP, so a repeat in VASP isn't wholly independent.", "caveats": ["The learned potential treated Tb as Y. DFT has Tb with its 4f shell in the core, so the edges leave out any 4f levels.", "By our own rule, a cell is partly crystallised if its cations' strongest Bragg peak is over half a perfect crystal's. Glassy ones have 0.15 to 0.4 of it, and some lie between.", "The hybrid's gaps of these glasses can miss those of real films by about 2 eV either way. Silica's is 9.9 eV against a measured 8.9 (Afanas'ev and Stesmans, 2000), and MgO's barriers on GaN are 2.3 eV for holes and 0.1 for electrons, against a measured 1.2 and 2.8 (Supardan and colleagues, 2019)."], "quench_ps": 13.8, "partly_crystallised": false, "strongest_bragg_peak_of_the_cations": 0.184, "barriers_ev": {"electrons": -1.366, "holes": 2.884}, "r2scan_gap_at_one_k_point_ev": 0.369, "largest_force_left_ev_angstrom": 0.383, "structure_from_learned_potential": {"lattice_angstrom": [[9.228, 5.328, 0.0], [-9.228, 5.328, 0.0], [0.0, 0.0, 48.63]], "sites_fractional": [["Si", 0.9964, 0.5003, 0.5657], ["Si", 0.1675, 0.8366, 0.5646], ["Si", 0.0013, 0.0042, 0.5645], ["Si", 0.1643, 0.3313, 0.5629], ["Si", 0.3285, 0.6574, 0.5652], ["Si", 0.334, 0.1772, 0.5644], ["Si", 0.5033, 0.5018, 0.5633], ["Si", 0.662, 0.8323, 0.5645], ["Si", 0.4941, 0.9971, 0.565], ["Si", 0.6673, 0.3309, 0.5642], ["Si", 0.835, 0.6681, 0.5635], ["Si", 0.8297, 0.1655, 0.5551], ["C", 0.1647, 0.6657, 0.5519], ["C", 0.3322, 0.0044, 0.5514], ["C", 0.1638, 0.1666, 0.55], ["C", 0.3325, 0.4964, 0.5502], ["C", 0.4953, 0.83, 0.5516], ["C", 0.5036, 0.3358, 0.5503], ["C", 0.6687, 0.6703, 0.5506], ["C", 0.8314, 0.9983, 0.5505], ["C", 0.662, 0.1626, 0.55], ["C", 0.8331, 0.5001, 0.5508], ["C", 0.0007, 0.8366, 0.5511], ["C", 0.9973, 0.3348, 0.5506], ["Si", 0.1663, 0.6668, 0.5127], ["Si", 0.3328, 0.0006, 0.5125], ["Si", 0.1668, 0.1663, 0.5118], ["Si", 0.3336, 0.4995, 0.5119], ["Si", 0.4983, 0.8319, 0.5126], ["Si", 0.5006, 0.334, 0.512], ["Si", 0.6667, 0.667, 0.512], ["Si", 0.8329, 0.9986, 0.5111], ["Si", 0.6646, 0.1658, 0.511], ["Si", 0.8334, 0.5006, 0.5122], ["Si", 0.0007, 0.8342, 0.5122], ["Si", 0.0004, 0.3349, 0.5111], ["C", 0.1667, 0.5, 0.4989], ["C", 0.3333, 0.8333, 0.4989], ["C", 0.1667, 1.0, 0.4989], ["C", 0.3333, 0.3333, 0.4989], ["C", 0.5, 0.6667, 0.4989], ["C", 0.5, 0.1667, 0.4989], ["C", 0.6667, 0.5, 0.4989], ["C", 0.8333, 0.8333, 0.4989], ["C", 0.6667, 1.0, 0.4989], ["C", 0.8333, 0.3333, 0.4989], ["C", 0.0, 0.6667, 0.4989], ["C", 0.0, 0.1667, 0.4989], ["Si", 0.1667, 0.5, 0.46], ["Si", 0.3333, 0.8333, 0.46], ["Si", 0.1667, 1.0, 0.46], ["Si", 0.3333, 0.3333, 0.46], ["Si", 0.5, 0.6667, 0.46], ["Si", 0.5, 0.1667, 0.46], ["Si", 0.6667, 0.5, 0.46], ["Si", 0.8333, 0.8333, 0.46], ["Si", 0.6667, 1.0, 0.46], ["Si", 0.8333, 0.3333, 0.46], ["Si", 0.0, 0.6667, 0.46], ["Si", 0.0, 0.1667, 0.46], ["C", 0.1667, 0.6667, 0.447], ["C", 0.3333, 0.0, 0.447], ["C", 0.1667, 0.1667, 0.447], ["C", 0.3333, 0.5, 0.447], ["C", 0.5, 0.8333, 0.447], ["C", 0.5, 0.3333, 0.447], ["C", 0.6667, 0.6667, 0.447], ["C", 0.8333, 0.0, 0.447], ["C", 0.6667, 0.1667, 0.447], ["C", 0.8333, 0.5, 0.447], ["C", 0.0, 0.8333, 0.447], ["C", 0.0, 0.3333, 0.447], ["Si", 0.1667, 0.6667, 0.4082], ["Si", 0.3333, 0.0, 0.4082], ["Si", 0.1667, 0.1667, 0.4082], ["Si", 0.3333, 0.5, 0.4082], ["Si", 0.5, 0.8333, 0.4082], ["Si", 0.5, 0.3333, 0.4082], ["Si", 0.6667, 0.6667, 0.4082], ["Si", 0.8333, 0.0, 0.4082], ["Si", 0.6667, 0.1667, 0.4082], ["Si", 0.8333, 0.5, 0.4082], ["Si", 0.0, 0.8333, 0.4082], ["Si", 0.0, 0.3333, 0.4082], ["C", 1.0, 0.5, 0.3954], ["C", 0.1667, 0.8333, 0.3954], ["C", 0.0, 0.0, 0.3954], ["C", 0.1667, 0.3333, 0.3954], ["C", 0.3333, 0.6667, 0.3954], ["C", 0.3333, 0.1667, 0.3954], ["C", 0.5, 0.5, 0.3954], ["C", 0.6667, 0.8333, 0.3954], ["C", 0.5, 1.0, 0.3954], ["C", 0.6667, 0.3333, 0.3954], ["C", 0.8333, 0.6667, 0.3954], ["C", 0.8333, 0.1667, 0.3954], ["Si", 1.0, 0.5, 0.3564], ["Si", 0.1667, 0.8333, 0.3564], ["Si", 0.0, 0.0, 0.3564], ["Si", 0.1667, 0.3333, 0.3564], ["Si", 0.3333, 0.6667, 0.3564], ["Si", 0.3333, 0.1667, 0.3564], ["Si", 0.5, 0.5, 0.3564], ["Si", 0.6667, 0.8333, 0.3564], ["Si", 0.5, 1.0, 0.3564], ["Si", 0.6667, 0.3333, 0.3564], ["Si", 0.8333, 0.6667, 0.3564], ["Si", 0.8333, 0.1667, 0.3564], ["C", 0.1667, 0.6667, 0.3435], ["C", 0.3333, 0.0, 0.3435], ["C", 0.1667, 0.1667, 0.3435], ["C", 0.3333, 0.5, 0.3435], ["C", 0.5, 0.8333, 0.3435], ["C", 0.5, 0.3333, 0.3435], ["C", 0.6667, 0.6667, 0.3435], ["C", 0.8333, 0.0, 0.3435], ["C", 0.6667, 0.1667, 0.3435], ["C", 0.8333, 0.5, 0.3435], ["C", 0.0, 0.8333, 0.3435], ["C", 0.0, 0.3333, 0.3435], ["H", 0.1667, 0.6667, 0.3214], ["H", 0.3333, 0.0, 0.3214], ["H", 0.1667, 0.1667, 0.3214], ["H", 0.3333, 0.5, 0.3214], ["H", 0.5, 0.8333, 0.3214], ["H", 0.5, 0.3333, 0.3214], ["H", 0.6667, 0.6667, 0.3214], ["H", 0.8333, 0.0, 0.3214], ["H", 0.6667, 0.1667, 0.3214], ["H", 0.8333, 0.5, 0.3214], ["H", 0.0, 0.8333, 0.3214], ["H", 0.0, 0.3333, 0.3214], ["Si", 0.0098, 0.5079, 0.999], ["Si", 0.1786, 0.8364, 0.9989], ["Si", 0.0001, 0.9991, 0.9992], ["Si", 0.1659, 0.3315, 0.9983], ["Si", 0.3372, 0.6649, 0.9991], ["Si", 0.3268, 0.1628, 0.0017], ["Si", 0.4965, 0.4901, 0.9984], ["Si", 0.6636, 0.8351, 0.9978], ["Si", 0.5066, 0.0184, 0.9992], ["Si", 0.6778, 0.3414, 0.0023], ["Si", 0.8367, 0.668, 0.9984], ["Si", 0.8376, 0.1743, 0.9982], ["C", 0.1737, 0.6696, 0.013], ["C", 0.3364, 0.0031, 0.0138], ["C", 0.1632, 0.1665, 0.0134], ["C", 0.3346, 0.4968, 0.0122], ["C", 0.5011, 0.8406, 0.0112], ["C", 0.5012, 0.33, 0.0131], ["C", 0.6648, 0.6656, 0.0107], ["C", 0.8327, 0.0014, 0.0113], ["C", 0.6742, 0.1729, 0.0137], ["C", 0.8423, 0.5078, 0.0136], ["C", 0.0051, 0.8344, 0.0116], ["C", 0.0035, 0.3371, 0.0121], ["Si", 0.1678, 0.6671, 0.0515], ["Si", 0.3338, 1.0, 0.052], ["Si", 0.1655, 0.1667, 0.0518], ["Si", 0.3333, 0.4992, 0.0512], ["Si", 0.5001, 0.8349, 0.0508], ["Si", 0.5, 0.333, 0.0518], ["Si", 0.6661, 0.6665, 0.0506], ["Si", 0.833, 0.0002, 0.0508], ["Si", 0.6681, 0.1672, 0.0519], ["Si", 0.8356, 0.502, 0.0518], ["Si", 0.001, 0.8333, 0.0509], ["Si", 0.0006, 0.3339, 0.0511], ["C", 0.1667, 0.5, 0.0646], ["C", 0.3333, 0.8333, 0.0646], ["C", 0.1667, 1.0, 0.0646], ["C", 0.3333, 0.3333, 0.0646], ["C", 0.5, 0.6667, 0.0646], ["C", 0.5, 0.1667, 0.0646], ["C", 0.6667, 0.5, 0.0646], ["C", 0.8333, 0.8333, 0.0646], ["C", 0.6667, 1.0, 0.0646], ["C", 0.8333, 0.3333, 0.0646], ["C", 0.0, 0.6667, 0.0646], ["C", 0.0, 0.1667, 0.0646], ["Si", 0.1667, 0.5, 0.1036], ["Si", 0.3333, 0.8333, 0.1036], ["Si", 0.1667, 1.0, 0.1036], ["Si", 0.3333, 0.3333, 0.1036], ["Si", 0.5, 0.6667, 0.1036], ["Si", 0.5, 0.1667, 0.1036], ["Si", 0.6667, 0.5, 0.1036], ["Si", 0.8333, 0.8333, 0.1036], ["Si", 0.6667, 1.0, 0.1036], ["Si", 0.8333, 0.3333, 0.1036], ["Si", 0.0, 0.6667, 0.1036], ["Si", 0.0, 0.1667, 0.1036], ["C", 0.1667, 0.6667, 0.1165], ["C", 0.3333, 0.0, 0.1165], ["C", 0.1667, 0.1667, 0.1165], ["C", 0.3333, 0.5, 0.1165], ["C", 0.5, 0.8333, 0.1165], ["C", 0.5, 0.3333, 0.1165], ["C", 0.6667, 0.6667, 0.1165], ["C", 0.8333, 0.0, 0.1165], ["C", 0.6667, 0.1667, 0.1165], ["C", 0.8333, 0.5, 0.1165], ["C", 0.0, 0.8333, 0.1165], ["C", 0.0, 0.3333, 0.1165], ["Si", 0.1667, 0.6667, 0.1553], ["Si", 0.3333, 0.0, 0.1553], ["Si", 0.1667, 0.1667, 0.1553], ["Si", 0.3333, 0.5, 0.1553], ["Si", 0.5, 0.8333, 0.1553], ["Si", 0.5, 0.3333, 0.1553], ["Si", 0.6667, 0.6667, 0.1553], ["Si", 0.8333, 0.0, 0.1553], ["Si", 0.6667, 0.1667, 0.1553], ["Si", 0.8333, 0.5, 0.1553], ["Si", 0.0, 0.8333, 0.1553], ["Si", 0.0, 0.3333, 0.1553], ["C", 1.0, 0.5, 0.1682], ["C", 0.1667, 0.8333, 0.1682], ["C", 0.0, 0.0, 0.1682], ["C", 0.1667, 0.3333, 0.1682], ["C", 0.3333, 0.6667, 0.1682], ["C", 0.3333, 0.1667, 0.1682], ["C", 0.5, 0.5, 0.1682], ["C", 0.6667, 0.8333, 0.1682], ["C", 0.5, 1.0, 0.1682], ["C", 0.6667, 0.3333, 0.1682], ["C", 0.8333, 0.6667, 0.1682], ["C", 0.8333, 0.1667, 0.1682], ["Si", 1.0, 0.5, 0.2071], ["Si", 0.1667, 0.8333, 0.2071], ["Si", 0.0, 0.0, 0.2071], ["Si", 0.1667, 0.3333, 0.2071], ["Si", 0.3333, 0.6667, 0.2071], ["Si", 0.3333, 0.1667, 0.2071], ["Si", 0.5, 0.5, 0.2071], ["Si", 0.6667, 0.8333, 0.2071], ["Si", 0.5, 1.0, 0.2071], ["Si", 0.6667, 0.3333, 0.2071], ["Si", 0.8333, 0.6667, 0.2071], ["Si", 0.8333, 0.1667, 0.2071], ["C", 0.1667, 0.6667, 0.2201], ["C", 0.3333, 0.0, 0.2201], ["C", 0.1667, 0.1667, 0.2201], ["C", 0.3333, 0.5, 0.2201], ["C", 0.5, 0.8333, 0.2201], ["C", 0.5, 0.3333, 0.2201], ["C", 0.6667, 0.6667, 0.2201], ["C", 0.8333, 0.0, 0.2201], ["C", 0.6667, 0.1667, 0.2201], ["C", 0.8333, 0.5, 0.2201], ["C", 0.0, 0.8333, 0.2201], ["C", 0.0, 0.3333, 0.2201], ["H", 0.1667, 0.6667, 0.2421], ["H", 0.3333, 0.0, 0.2421], ["H", 0.1667, 0.1667, 0.2421], ["H", 0.3333, 0.5, 0.2421], ["H", 0.5, 0.8333, 0.2421], ["H", 0.5, 0.3333, 0.2421], ["H", 0.6667, 0.6667, 0.2421], ["H", 0.8333, 0.0, 0.2421], ["H", 0.6667, 0.1667, 0.2421], ["H", 0.8333, 0.5, 0.2421], ["H", 0.0, 0.8333, 0.2421], ["H", 0.0, 0.3333, 0.2421], ["O", 0.7423, 0.2258, 0.7217], ["Tb", 0.3257, 0.4324, 0.6246], ["Sr", 0.576, 0.2141, 0.684], ["Sr", 0.6093, 0.8817, 0.6904], ["O", 0.6085, 0.4036, 0.7194], ["O", 0.3856, 0.1896, 0.7778], ["Sr", 0.0279, 0.7819, 0.9349], ["O", 0.1441, 0.3296, 0.6545], ["O", 0.6701, 0.8421, 0.598], ["O", 0.6527, 0.8352, 0.9638], ["Tb", 0.1654, 0.157, 0.9358], ["O", 0.2132, 0.7786, 0.7759], ["O", 0.6756, 0.3133, 0.5965], ["O", 0.6958, 0.3586, 0.9692], ["Sr", 0.8519, 0.3858, 0.9365], ["Sr", 0.4176, 0.8572, 0.9405], ["Sr", 0.5566, 0.3649, 0.812], ["Tb", 0.0359, 0.6722, 0.6275], ["O", 0.7593, 0.4854, 0.7744], ["O", 0.1944, 0.6993, 0.6567], ["O", 0.3537, 0.1855, 0.9099], ["Sr", 0.4626, 0.8145, 0.6288], ["Sr", 0.5823, 0.8276, 0.8661], ["O", 0.0186, 0.3244, 0.7799], ["Tb", 0.9197, 0.8403, 0.6905], ["O", 0.4147, 0.8834, 0.8905], ["Sr", 0.8602, 0.2297, 0.8293], ["O", 0.9902, 0.4932, 0.5992], ["O", 0.3224, 0.6308, 0.598], ["Sr", 0.2836, 0.5194, 0.822], ["Sr", 0.3319, 0.0501, 0.6279], ["O", 0.5163, 0.0622, 0.9662], ["O", 0.0264, 0.5211, 0.9656], ["Sr", 0.8574, 0.4933, 0.7276], ["O", 0.403, 0.4013, 0.8431], ["Sr", 0.8335, 0.4872, 0.871], ["O", 0.831, 0.0296, 0.8527], ["O", 0.9871, 0.0119, 0.5978], ["Sr", 0.2408, 0.3305, 0.7589], ["O", 0.1829, 0.3072, 0.9003], ["Sr", 0.0037, 0.55, 0.7923], ["O", 0.9986, 0.9975, 0.9655], ["Sr", 0.0636, 0.0633, 0.8678], ["Sr", 0.4609, 0.1133, 0.8757], ["O", 0.0355, 0.7536, 0.7152], ["O", 0.0464, 0.6128, 0.9], ["Sr", 0.1531, 0.9487, 0.7499], ["O", 0.2294, 0.9429, 0.8506], ["Tb", 0.2596, 0.8655, 0.6898], ["Sr", 0.1988, 0.5013, 0.9319], ["O", 0.0179, 0.0515, 0.7262], ["O", 0.3271, 0.4158, 0.7136], ["Sr", 0.195, 0.1853, 0.6871], ["Sr", 0.3717, 0.9597, 0.8099], ["O", 0.0388, 0.5164, 0.8389], ["O", 0.8265, 0.9554, 0.6604], ["Tb", 0.523, 0.5083, 0.6899], ["O", 0.486, 0.4549, 0.9649], ["O", 0.6598, 0.265, 0.8416], ["O", 0.3441, 0.6526, 0.9661], ["Sr", 0.6412, 0.638, 0.9371], ["O", 0.1599, 0.3191, 0.9645], ["O", 0.3684, 0.7587, 0.7147], ["Tb", 0.8346, 0.8415, 0.6244], ["O", 0.514, 0.5115, 0.5965], ["O", 0.6928, 0.7206, 0.7102], ["O", 0.5576, 0.0001, 0.7668], ["O", 0.8383, 0.1879, 0.9645], ["O", 0.9979, 0.968, 0.9105], ["O", 0.4573, 0.3308, 0.6584], ["Tb", 0.5386, 0.1859, 0.7476], ["O", 0.453, 0.6155, 0.6587], ["Tb", 0.5038, 0.2612, 0.9462], ["O", 0.1657, 0.8394, 0.5983], ["Sr", 0.6246, 0.5905, 0.7537], ["O", 0.6424, 0.4107, 0.9072], ["Sr", 0.946, 0.211, 0.6254], ["O", 0.8538, 0.6788, 0.6533], ["O", 0.3327, 0.2088, 0.5966], ["O", 0.208, 0.8434, 0.966], ["Sr", 0.8485, 0.1244, 0.7502], ["Sr", 0.6609, 0.4666, 0.6259], ["O", 0.1461, 0.3261, 0.5957], ["Tb", 0.3938, 0.7696, 0.7581], ["O", 0.8438, 0.6724, 0.5971], ["Sr", 0.8269, 0.0106, 0.9368], ["O", 0.8356, 0.6647, 0.9649], ["O", 0.1364, 0.9532, 0.6664], ["O", 0.3671, 0.0701, 0.7179], ["O", 0.4712, 0.9819, 0.6658], ["O", 0.3075, 0.1528, 0.9682], ["Sr", 0.2229, 0.5339, 0.6857], ["O", 0.4912, 0.9994, 0.5977], ["Tb", 0.4106, 0.4041, 0.8876], ["Tb", 0.2135, 0.7443, 0.8668], ["O", 0.3779, 0.7612, 0.8349], ["O", 0.4085, 0.5796, 0.7746], ["O", 0.488, 0.6253, 0.8985]]}, "structure_after_r2scan": {"lattice_angstrom": [[9.228, 5.328, 0.0], [-9.228, 5.328, 0.0], [0.0, 0.0, 48.63]], "sites_fractional": [["Si", 0.9968, 0.4978, 0.5652], ["Si", 0.1668, 0.8325, 0.5647], ["Si", 0.003, 0.003, 0.5649], ["Si", 0.163, 0.3293, 0.5628], ["Si", 0.3282, 0.6568, 0.5655], ["Si", 0.3357, 0.1789, 0.5645], ["Si", 0.5038, 0.5025, 0.5632], ["Si", 0.6656, 0.8326, 0.5641], ["Si", 0.495, 0.9979, 0.565], ["Si", 0.6698, 0.3281, 0.5638], ["Si", 0.8353, 0.666, 0.5642], ["Si", 0.8301, 0.1648, 0.5549], ["C", 0.1654, 0.6643, 0.5519], ["C", 0.3313, 0.0033, 0.5521], ["C", 0.1648, 0.1658, 0.5503], ["C", 0.3321, 0.4958, 0.5506], ["C", 0.4965, 0.8296, 0.5522], ["C", 0.5057, 0.3362, 0.5506], ["C", 0.6703, 0.6696, 0.5509], ["C", 0.8338, 0.9988, 0.5508], ["C", 0.662, 0.1606, 0.5495], ["C", 0.8336, 0.4993, 0.551], ["C", 0.0006, 0.8343, 0.5517], ["C", 0.9977, 0.3336, 0.5502], ["Si", 0.1664, 0.6665, 0.5126], ["Si", 0.3324, 0.0004, 0.5127], ["Si", 0.1669, 0.166, 0.5118], ["Si", 0.3335, 0.4992, 0.512], ["Si", 0.4984, 0.8318, 0.5127], ["Si", 0.5012, 0.3341, 0.512], ["Si", 0.6672, 0.6668, 0.512], ["Si", 0.8334, 0.9989, 0.511], ["Si", 0.6647, 0.1653, 0.5107], ["Si", 0.8335, 0.5007, 0.5122], ["Si", 0.0007, 0.8338, 0.5124], ["Si", 0.0002, 0.3345, 0.5108], ["C", 0.1667, 0.5, 0.4989], ["C", 0.3333, 0.8333, 0.4989], ["C", 0.1667, 1.0, 0.4989], ["C", 0.3333, 0.3333, 0.4989], ["C", 0.5, 0.6667, 0.4989], ["C", 0.5, 0.1667, 0.4989], ["C", 0.6667, 0.5, 0.4989], ["C", 0.8333, 0.8333, 0.4989], ["C", 0.6667, 1.0, 0.4989], ["C", 0.8333, 0.3333, 0.4989], ["C", 0.0, 0.6667, 0.4989], ["C", 0.0, 0.1667, 0.4989], ["Si", 0.1667, 0.5, 0.46], ["Si", 0.3333, 0.8333, 0.46], ["Si", 0.1667, 1.0, 0.46], ["Si", 0.3333, 0.3333, 0.46], ["Si", 0.5, 0.6667, 0.46], ["Si", 0.5, 0.1667, 0.46], ["Si", 0.6667, 0.5, 0.46], ["Si", 0.8333, 0.8333, 0.46], ["Si", 0.6667, 1.0, 0.46], ["Si", 0.8333, 0.3333, 0.46], ["Si", 0.0, 0.6667, 0.46], ["Si", 0.0, 0.1667, 0.46], ["C", 0.1667, 0.6667, 0.447], ["C", 0.3333, 0.0, 0.447], ["C", 0.1667, 0.1667, 0.447], ["C", 0.3333, 0.5, 0.447], ["C", 0.5, 0.8333, 0.447], ["C", 0.5, 0.3333, 0.447], ["C", 0.6667, 0.6667, 0.447], ["C", 0.8333, 0.0, 0.447], ["C", 0.6667, 0.1667, 0.447], ["C", 0.8333, 0.5, 0.447], ["C", 0.0, 0.8333, 0.447], ["C", 0.0, 0.3333, 0.447], ["Si", 0.1667, 0.6667, 0.4082], ["Si", 0.3333, 0.0, 0.4082], ["Si", 0.1667, 0.1667, 0.4082], ["Si", 0.3333, 0.5, 0.4082], ["Si", 0.5, 0.8333, 0.4082], ["Si", 0.5, 0.3333, 0.4082], ["Si", 0.6667, 0.6667, 0.4082], ["Si", 0.8333, 0.0, 0.4082], ["Si", 0.6667, 0.1667, 0.4082], ["Si", 0.8333, 0.5, 0.4082], ["Si", 0.0, 0.8333, 0.4082], ["Si", 0.0, 0.3333, 0.4082], ["C", 1.0, 0.5, 0.3954], ["C", 0.1667, 0.8333, 0.3954], ["C", 0.0, 0.0, 0.3954], ["C", 0.1667, 0.3333, 0.3954], ["C", 0.3333, 0.6667, 0.3954], ["C", 0.3333, 0.1667, 0.3954], ["C", 0.5, 0.5, 0.3954], ["C", 0.6667, 0.8333, 0.3954], ["C", 0.5, 1.0, 0.3954], ["C", 0.6667, 0.3333, 0.3954], ["C", 0.8333, 0.6667, 0.3954], ["C", 0.8333, 0.1667, 0.3954], ["Si", 1.0, 0.5, 0.3564], ["Si", 0.1667, 0.8333, 0.3564], ["Si", 0.0, 0.0, 0.3564], ["Si", 0.1667, 0.3333, 0.3564], ["Si", 0.3333, 0.6667, 0.3564], ["Si", 0.3333, 0.1667, 0.3564], ["Si", 0.5, 0.5, 0.3564], ["Si", 0.6667, 0.8333, 0.3564], ["Si", 0.5, 1.0, 0.3564], ["Si", 0.6667, 0.3333, 0.3564], ["Si", 0.8333, 0.6667, 0.3564], ["Si", 0.8333, 0.1667, 0.3564], ["C", 0.1667, 0.6667, 0.3435], ["C", 0.3333, 0.0, 0.3435], ["C", 0.1667, 0.1667, 0.3435], ["C", 0.3333, 0.5, 0.3435], ["C", 0.5, 0.8333, 0.3435], ["C", 0.5, 0.3333, 0.3435], ["C", 0.6667, 0.6667, 0.3435], ["C", 0.8333, 0.0, 0.3435], ["C", 0.6667, 0.1667, 0.3435], ["C", 0.8333, 0.5, 0.3435], ["C", 0.0, 0.8333, 0.3435], ["C", 0.0, 0.3333, 0.3435], ["H", 0.1667, 0.6667, 0.3214], ["H", 0.3333, 0.0, 0.3214], ["H", 0.1667, 0.1667, 0.3214], ["H", 0.3333, 0.5, 0.3214], ["H", 0.5, 0.8333, 0.3214], ["H", 0.5, 0.3333, 0.3214], ["H", 0.6667, 0.6667, 0.3214], ["H", 0.8333, 0.0, 0.3214], ["H", 0.6667, 0.1667, 0.3214], ["H", 0.8333, 0.5, 0.3214], ["H", 0.0, 0.8333, 0.3214], ["H", 0.0, 0.3333, 0.3214], ["Si", 0.0053, 0.5079, 1.0], ["Si", 0.1772, 0.8345, 0.999], ["Si", 0.0002, 0.9992, 0.9994], ["Si", 0.1646, 0.334, 0.9994], ["Si", 0.3383, 0.6654, 0.0], ["Si", 0.326, 0.162, 0.0012], ["Si", 0.4945, 0.4877, 0.9996], ["Si", 0.663, 0.8368, 0.9991], ["Si", 0.5057, 0.0185, 0.0001], ["Si", 0.6766, 0.3409, 0.0024], ["Si", 0.8312, 0.668, 0.9984], ["Si", 0.8362, 0.1699, 0.9999], ["C", 0.1729, 0.6685, 0.0131], ["C", 0.3341, 0.0022, 0.0136], ["C", 0.1635, 0.1675, 0.0131], ["C", 0.3338, 0.497, 0.0128], ["C", 0.5002, 0.8414, 0.0118], ["C", 0.5, 0.3278, 0.0133], ["C", 0.6618, 0.6654, 0.0112], ["C", 0.8334, 0.9998, 0.0122], ["C", 0.6736, 0.1728, 0.014], ["C", 0.8391, 0.5085, 0.0136], ["C", 0.0036, 0.8331, 0.0112], ["C", 0.0011, 0.3371, 0.0126], ["Si", 0.1677, 0.667, 0.0516], ["Si", 0.3333, 0.9999, 0.052], ["Si", 0.1657, 0.1668, 0.0517], ["Si", 0.3331, 0.4991, 0.0516], ["Si", 0.4998, 0.8352, 0.0512], ["Si", 0.4996, 0.332, 0.052], ["Si", 0.6655, 0.6663, 0.0509], ["Si", 0.8332, 0.9998, 0.0513], ["Si", 0.6679, 0.1673, 0.0522], ["Si", 0.8349, 0.5021, 0.0519], ["Si", 0.0007, 0.8328, 0.0509], ["Si", 0.0002, 0.3341, 0.0514], ["C", 0.1667, 0.5, 0.0646], ["C", 0.3333, 0.8333, 0.0646], ["C", 0.1667, 1.0, 0.0646], ["C", 0.3333, 0.3333, 0.0646], ["C", 0.5, 0.6667, 0.0646], ["C", 0.5, 0.1667, 0.0646], ["C", 0.6667, 0.5, 0.0646], ["C", 0.8333, 0.8333, 0.0646], ["C", 0.6667, 1.0, 0.0646], ["C", 0.8333, 0.3333, 0.0646], ["C", 0.0, 0.6667, 0.0646], ["C", 0.0, 0.1667, 0.0646], ["Si", 0.1667, 0.5, 0.1036], ["Si", 0.3333, 0.8333, 0.1036], ["Si", 0.1667, 1.0, 0.1036], ["Si", 0.3333, 0.3333, 0.1036], ["Si", 0.5, 0.6667, 0.1036], ["Si", 0.5, 0.1667, 0.1036], ["Si", 0.6667, 0.5, 0.1036], ["Si", 0.8333, 0.8333, 0.1036], ["Si", 0.6667, 1.0, 0.1036], ["Si", 0.8333, 0.3333, 0.1036], ["Si", 0.0, 0.6667, 0.1036], ["Si", 0.0, 0.1667, 0.1036], ["C", 0.1667, 0.6667, 0.1165], ["C", 0.3333, 0.0, 0.1165], ["C", 0.1667, 0.1667, 0.1165], ["C", 0.3333, 0.5, 0.1165], ["C", 0.5, 0.8333, 0.1165], ["C", 0.5, 0.3333, 0.1165], ["C", 0.6667, 0.6667, 0.1165], ["C", 0.8333, 0.0, 0.1165], ["C", 0.6667, 0.1667, 0.1165], ["C", 0.8333, 0.5, 0.1165], ["C", 0.0, 0.8333, 0.1165], ["C", 0.0, 0.3333, 0.1165], ["Si", 0.1667, 0.6667, 0.1553], ["Si", 0.3333, 0.0, 0.1553], ["Si", 0.1667, 0.1667, 0.1553], ["Si", 0.3333, 0.5, 0.1553], ["Si", 0.5, 0.8333, 0.1553], ["Si", 0.5, 0.3333, 0.1553], ["Si", 0.6667, 0.6667, 0.1553], ["Si", 0.8333, 0.0, 0.1553], ["Si", 0.6667, 0.1667, 0.1553], ["Si", 0.8333, 0.5, 0.1553], ["Si", 0.0, 0.8333, 0.1553], ["Si", 0.0, 0.3333, 0.1553], ["C", 1.0, 0.5, 0.1682], ["C", 0.1667, 0.8333, 0.1682], ["C", 0.0, 0.0, 0.1682], ["C", 0.1667, 0.3333, 0.1682], ["C", 0.3333, 0.6667, 0.1682], ["C", 0.3333, 0.1667, 0.1682], ["C", 0.5, 0.5, 0.1682], ["C", 0.6667, 0.8333, 0.1682], ["C", 0.5, 1.0, 0.1682], ["C", 0.6667, 0.3333, 0.1682], ["C", 0.8333, 0.6667, 0.1682], ["C", 0.8333, 0.1667, 0.1682], ["Si", 1.0, 0.5, 0.2071], ["Si", 0.1667, 0.8333, 0.2071], ["Si", 0.0, 0.0, 0.2071], ["Si", 0.1667, 0.3333, 0.2071], ["Si", 0.3333, 0.6667, 0.2071], ["Si", 0.3333, 0.1667, 0.2071], ["Si", 0.5, 0.5, 0.2071], ["Si", 0.6667, 0.8333, 0.2071], ["Si", 0.5, 1.0, 0.2071], ["Si", 0.6667, 0.3333, 0.2071], ["Si", 0.8333, 0.6667, 0.2071], ["Si", 0.8333, 0.1667, 0.2071], ["C", 0.1667, 0.6667, 0.2201], ["C", 0.3333, 0.0, 0.2201], ["C", 0.1667, 0.1667, 0.2201], ["C", 0.3333, 0.5, 0.2201], ["C", 0.5, 0.8333, 0.2201], ["C", 0.5, 0.3333, 0.2201], ["C", 0.6667, 0.6667, 0.2201], ["C", 0.8333, 0.0, 0.2201], ["C", 0.6667, 0.1667, 0.2201], ["C", 0.8333, 0.5, 0.2201], ["C", 0.0, 0.8333, 0.2201], ["C", 0.0, 0.3333, 0.2201], ["H", 0.1667, 0.6667, 0.2421], ["H", 0.3333, 0.0, 0.2421], ["H", 0.1667, 0.1667, 0.2421], ["H", 0.3333, 0.5, 0.2421], ["H", 0.5, 0.8333, 0.2421], ["H", 0.5, 0.3333, 0.2421], ["H", 0.6667, 0.6667, 0.2421], ["H", 0.8333, 0.0, 0.2421], ["H", 0.6667, 0.1667, 0.2421], ["H", 0.8333, 0.5, 0.2421], ["H", 0.0, 0.8333, 0.2421], ["H", 0.0, 0.3333, 0.2421], ["O", 0.7153, 0.2016, 0.7147], ["Tb", 0.3215, 0.4288, 0.6237], ["Sr", 0.5451, 0.1893, 0.681], ["Sr", 0.5758, 0.8715, 0.6892], ["O", 0.6192, 0.4058, 0.7123], ["O", 0.356, 0.1826, 0.7739], ["Sr", 0.0172, 0.783, 0.9369], ["O", 0.1437, 0.3188, 0.6553], ["O", 0.6815, 0.8449, 0.5978], ["O", 0.6519, 0.8429, 0.9651], ["Tb", 0.1646, 0.1739, 0.9369], ["O", 0.2007, 0.7705, 0.777], ["O", 0.6844, 0.3064, 0.596], ["O", 0.6962, 0.3602, 0.9692], ["Sr", 0.8484, 0.3516, 0.9385], ["Sr", 0.4201, 0.8639, 0.9417], ["Sr", 0.503, 0.3507, 0.8092], ["Tb", 0.0222, 0.6541, 0.6266], ["O", 0.6922, 0.4197, 0.7709], ["O", 0.0934, 0.6277, 0.6671], ["O", 0.3669, 0.2647, 0.9092], ["Sr", 0.4841, 0.822, 0.6256], ["Sr", 0.5646, 0.8487, 0.8662], ["O", 0.9886, 0.3265, 0.766], ["Tb", 0.9018, 0.8518, 0.6926], ["O", 0.4176, 0.9262, 0.8929], ["Sr", 0.7834, 0.1869, 0.8162], ["O", 0.9911, 0.487, 0.5989], ["O", 0.3194, 0.632, 0.5987], ["Sr", 0.2413, 0.5285, 0.8184], ["Sr", 0.3115, 0.0371, 0.6258], ["O", 0.5164, 0.0653, 0.967], ["O", 0.0155, 0.5242, 0.9665], ["Sr", 0.8648, 0.4887, 0.7139], ["O", 0.3427, 0.393, 0.841], ["Sr", 0.8725, 0.4415, 0.8719], ["O", 0.8037, 0.0364, 0.8496], ["O", 0.9927, 0.0077, 0.5986], ["Sr", 0.2136, 0.3227, 0.7544], ["O", 0.1261, 0.3146, 0.9017], ["Sr", 0.9584, 0.5247, 0.7832], ["O", 0.0011, 0.0, 0.9655], ["Sr", 0.0421, 0.0776, 0.8658], ["Sr", 0.4665, 0.1598, 0.8765], ["O", 0.0104, 0.7576, 0.7176], ["O", 0.0571, 0.6258, 0.8986], ["Sr", 0.1554, 0.9564, 0.7496], ["O", 0.2143, 0.9748, 0.8513], ["Tb", 0.2204, 0.8405, 0.6895], ["Sr", 0.1836, 0.5195, 0.9355], ["O", 0.0287, 0.0678, 0.725], ["O", 0.3576, 0.4278, 0.7136], ["Sr", 0.2146, 0.1872, 0.6864], ["Sr", 0.3571, 0.9744, 0.8107], ["O", 0.9715, 0.4438, 0.8277], ["O", 0.8016, 0.9539, 0.6598], ["Tb", 0.554, 0.5289, 0.6831], ["O", 0.4814, 0.4469, 0.9663], ["O", 0.5729, 0.1972, 0.8311], ["O", 0.3539, 0.6562, 0.9668], ["Sr", 0.6082, 0.6397, 0.9403], ["O", 0.158, 0.3297, 0.9654], ["O", 0.3406, 0.7503, 0.715], ["Tb", 0.8363, 0.8391, 0.6258], ["O", 0.5147, 0.5183, 0.5965], ["O", 0.6776, 0.7379, 0.7121], ["O", 0.5556, 0.009, 0.7672], ["O", 0.836, 0.1718, 0.9663], ["O", 0.0079, 0.9812, 0.9094], ["O", 0.4469, 0.3289, 0.6561], ["Tb", 0.5436, 0.2014, 0.7465], ["O", 0.4425, 0.6215, 0.6583], ["Tb", 0.508, 0.261, 0.9455], ["O", 0.1619, 0.8255, 0.5989], ["Sr", 0.5771, 0.5543, 0.7473], ["O", 0.6712, 0.3238, 0.9047], ["Sr", 0.9464, 0.2049, 0.6259], ["O", 0.7903, 0.6537, 0.659], ["O", 0.3394, 0.2164, 0.5969], ["O", 0.2062, 0.8382, 0.9658], ["Sr", 0.8307, 0.1106, 0.7417], ["Sr", 0.6471, 0.4501, 0.6232], ["O", 0.1412, 0.3224, 0.5957], ["Tb", 0.3837, 0.7729, 0.7581], ["O", 0.844, 0.6655, 0.5987], ["Sr", 0.8264, 0.0037, 0.9367], ["O", 0.8183, 0.668, 0.9647], ["O", 0.1035, 0.9327, 0.6636], ["O", 0.3527, 0.0661, 0.7154], ["O", 0.4209, 0.9462, 0.6627], ["O", 0.3066, 0.1504, 0.9672], ["Sr", 0.2276, 0.5227, 0.6862], ["O", 0.491, 0.0034, 0.5979], ["Tb", 0.3428, 0.4231, 0.8849], ["Tb", 0.2204, 0.7971, 0.871], ["O", 0.3449, 0.7641, 0.8389], ["O", 0.384, 0.5748, 0.7744], ["O", 0.4719, 0.6444, 0.8991]]}, "definitions": "The barrier for holes is the channel's valence edge less the insulator's, and that for electrons is the insulator's conduction edge less the channel's. By our own rule, the glass's valence edge passes over one filled level for every 20 anions, which in oxides usually puts it 0.2 to 0.7 eV under the highest, and with nitrogen can put it further. Its conduction edge passes over up to as many empty levels that are spread over fewer than ten atoms.", "run_times": ["r²SCAN and HSE06 on the channel's crystal in our DFT code (8 atoms): 8 s on 16 vCPUs (Intel Xeon).", "melt, quench and vibrations of the glass with PET-MAD, 6 runs (99 atoms): 1,376 to 3,976 s each on 4 vCPUs (AMD EPYC).", "r²SCAN relaxation of the glass in our DFT code, 6 runs (99 atoms): 229 to 599 s each on 16 vCPUs (Intel Xeon).", "levels of the glass in our DFT code, once with HSE06 and twice with dielectric-dependent PBE0, 6 runs (99 atoms): 344 to 666 s each on 16 vCPUs (Intel Xeon).", "melt and quench of the insulator on the channel with PET-MAD, 10 runs (266 atoms): 1,150 to 1,817 s each on 16 vCPUs (AMD EPYC).", "r²SCAN relaxation of the stack in our DFT code, 10 runs (362 atoms): 271 to 878 s each on 16 vCPUs (Intel Xeon)."]}